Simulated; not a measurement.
{"step": "Ru(C6H6)* + O* → Ru(cyclo[CCHCHCHCHCH])* + OH*", "abbreviations": {"C6H6": "benzene, C6H6"}, "face": "Ru(10-11)", "about": "Part of a network of reactions for the thermal atomic layer deposition of Ru on itself. The slab was cut from the crystal at rev-vdW-DF2's lattice (a = 2.711, c = 4.276 Å), and is 6.5 Å thick, with its lowest 50% of atoms held. In rev-vdW-DF2 its surface energy is 10% above that of the lowest face that was tried, (0001). In rev-vdW-DF2's tests of this slab with Cl, CO and an adatom, a finer k-mesh than the energies' moved an energy of adsorption by up to 0.02 eV (1.0%), a wider cell (where the site was the same) by 0.008 eV (0.4%), and more held layers by 0.09 eV (4.8%), where the percentages are of those energies' mean size.", "method": "Plane-wave PAW DFT in our DFT code. rev-vdW-DF2 made the structures and vibrations, from starts that learned potentials proposed, and r²SCAN+rVV10, optB88-vdW and RPBE are single points on those structures. optB88-vdW is close kin to rev-vdW-DF2, so their agreement shows little, and RPBE has no dispersion, so it binds large fragments too weakly. A star marks what is adsorbed. Each fragment is alone in its cell on a clean face, where a film that grows is crowded and rough. Energies are electronic, with no zero-point energy unless they say so. The slab is Ru56, with its lowest 28 atoms held, in a cell of 0.93 nm² by 25 Å, with a dipole correction. Its k-mesh is 2×2 shifted for structures and 3×3 for energies, which are extrapolated from a Gaussian smearing of 0.2 eV. Each energy had a search for lower electronic states. rev-vdW-DF2's also tested for a magnet, and the other methods have spin only where it found one. Wavenumbers are with the slab held still, so by the reduced mass the stretch of a bond to one of its atoms is too low, by up to about half where that atom is much the lighter. Reactants and products are each at their lowest found, and apart, from runs that aren't among those timed here. Atoms count as bonded within 1.22 times the sum of their covalent radii plus 0.1 Å, and hollows of different stacking aren't told apart.", "search": "The learned potential PET-MAD began 18 scans and 40 guesses with the bonds half made, and refined the lowest, which it also tried at 24 other places. Another learned potential climbed from 32 copies of the lowest tops. DFT tried 3 of the lowest paths, and a lower one may exist. Moves between sites and conformers are taken to be faster than the step. One calculator jumped between all these structures, which is the likely cause of any warning on its trajectory's energy.", "known_errors": ["Against 15 barriers of small molecules on Ru, Rh, Ir and NiAl, derived from measurements (three are those of functionals that match molecular beams, one of them RPBE), the mean absolute error was 0.41 eV (46% of the mean size) in rev-vdW-DF2, 0.50 (55%) in r²SCAN+rVV10, 0.35 (39%) in optB88-vdW and 0.16 (18%) in RPBE. On average rev-vdW-DF2 put the 7 from the gas 0.56 eV (77%) too low, the 5 splittings on the surface 0.29 eV (31%) too low and the 3 recombinations 0.28 eV (22%) too high. In rev-vdW-DF2, 29 differences between them of over 0.2 eV (0.87 on average) were 58% off, and 86% had the right sign. So rev-vdW-DF2 missed our pass mark (0.2 eV and 25%, with differences under 50% off and 85% right in sign). RPBE met it. Trends between faces are barely tested. No measured case had a halogen, a precursor or a large ligand, or was on Mo or a silicide.", "In all 26 whole reactions that were checked against tabulated enthalpies (of metal halides, carbonyls and RuO₄), all four methods put the way from the gaseous precursor to the film too far uphill, by a mean 1.6 to 1.9 eV a molecule (47% to 57% of the mean size). Their spread doesn't show this error, and how it's shared among the steps is unknown.", "A random 162 steps were searched again on PET-MAD alone, about three times as hard and from another seed. In rev-vdW-DF2 its top was over 0.1 eV lower (about 14% of a typical barrier) in 24, and that much higher in 11. Only 10 of the lower ones were converged saddles that lead to the products, and those were at most 0.5 eV lower.", "As a test of the program alone, VASP made r²SCAN+rVV10 single points on the same structures for 1099 steps of smaller fragments without spin. Its barriers differed from our DFT code's by a mean 0.004 eV (0.6% of their mean size), and by at most 0.03."], "outcome": "The top is a saddle that was converged on DFT's forces, with a negative curvature along its mode. DFT relaxations from its two sides gave the structures before and after it. Those could stop at 0.05 eV/Å, so either may be a shelf and no true minimum.", "top_above_the_reactants_eV": {"rev-vdW-DF2": 1.62, "r²SCAN+rVV10": 1.69, "optB88-vdW": 1.58, "RPBE": 1.46, "range": "0.23 eV, 14% of their mean size (0.11 eV without RPBE)"}, "reaction_energy_eV": {"rev-vdW-DF2": 0.28, "r²SCAN+rVV10": 0.22, "optB88-vdW": 0.24, "RPBE": 0.23, "range": "0.06 eV, 25% of their mean size (0.06 eV without RPBE)", "signs": "agree"}, "rates": {"about": "By transition-state theory, at kT/h over the highest in free energy of the top and the two sides, with no tunnelling, diffusion or count of equivalent paths. Where two fragments meet, a constant is per site, and is to be multiplied by both coverages. The adsorbate's atoms vibrate harmonically on a rigid slab, with imaginary modes and those under 50 cm⁻¹ raised to that, which understates the entropy of what is loosely bound.", "°C": [200, 300, 400], "forward": {"rev-vdW-DF2_zero_point_change_to_the_top_eV": -0.12, "rev-vdW-DF2_prefactor_over_the_top_at_300_°C_per_s": "3.4e+13", "log10_rate_constant_per_s": {"rev-vdW-DF2": [-2.6, 0.3, 2.3], "r²SCAN+rVV10": [-3.4, -0.3, 1.8], "optB88-vdW": [-2.1, 0.7, 2.7], "RPBE": [-0.9, 1.7, 3.5], "range": [2.5, 2.0, 1.7], "range_without_RPBE": [1.3, 1.0, 0.9]}}, "backward": {"rev-vdW-DF2_zero_point_change_to_the_top_eV": -0.17, "rev-vdW-DF2_prefactor_over_the_top_at_300_°C_per_s": "2.2e+13", "log10_rate_constant_per_s": {"rev-vdW-DF2": [0.8, 3.1, 4.6], "r²SCAN+rVV10": [-0.6, 1.9, 3.7], "optB88-vdW": [0.8, 3.1, 4.6], "RPBE": [2.0, 4.0, 5.4], "range": [2.6, 2.1, 1.7], "range_without_RPBE": [1.4, 1.2, 0.9]}}}, "in_rev-vdW-DF2": {"apart": {"Ru(C6H6)*": "Ru to 4 Ru; C to 1 Ru (×5)", "O*": "O to 3 Ru", "Ru(cyclo[CCHCHCHCHCH])*": "Ru to 4 Ru; C to 1 Ru (×6)", "OH*": "O to 3 Ru"}, "along_the_path": {"before": {"eV_against_the_top_on_the_structures_mesh": -1.12, "parting_C2–H3_Å": 1.09, "forming_H3–O14_Å": 2.44, "bonded": "Ru to 5 Ru; C to 1 Ru (×5); O to 2 Ru"}, "top": {"eV_against_the_top_on_the_structures_mesh": 0.0, "parting_C2–H3_Å": 1.49, "forming_H3–O14_Å": 1.21, "bonded": "Ru to 4 Ru; C to 1 Ru (×4); O to 2 Ru"}, "after": {"eV_against_the_top_on_the_structures_mesh": -0.68, "parting_C2–H3_Å": 2.63, "forming_H3–O14_Å": 0.98, "bonded": "Ru to 5 Ru; C to 2 Ru; C to 1 Ru (×3); O to 2 Ru"}}, "at_the_top": {"bonds_to_the_slab_Å": {"Ru1–Ru(s)": [2.5, 2.5, 2.51, 2.53], "C2–Ru(s)": [2.1], "C4–Ru(s)": [2.31], "C10–Ru(s)": [2.46], "C12–Ru(s)": [2.43], "O14–Ru(s)": [2.01, 2.02]}, "own_bonds_Å": {"C2–C4": 1.45, "Ru1–C6": 2.29, "C4–C6": 1.45, "Ru1–C8": 2.14, "C6–C8": 1.43, "C8–C10": 1.45, "C2–C12": 1.45, "C10–C12": 1.44, "H3–O14": 1.21}, "bader_charge_e": -0.95, "bader_charges_e": {"Ru1": 0.16, "C2": -0.29, "C4": -0.11, "C6": -0.09, "C8": -0.12, "C10": -0.1, "C12": -0.12, "O14": -0.96}, "work_function_eV": {"clean": 5.2, "with_it": 4.21}, "d_band_centre_of_the_bonded_atoms_when_clean_eV": -1.38, "largest_move_of_a_slab_atom_Å": 0.21, "wavenumbers_cm-1": "1484i 65 84 118 136 146 173 218 260 280 324 365 394 478 486 553 579 617 730 757 787 839 848 902 939 951 963 1079 1098 1099 1171 1259 1294 1335 1348 1384 1414 2875 3003 3054 3074 3077", "structure_Å": "Ru1 0.00 0.00 1.50; C2 -3.47 0.28 1.74; H3 -4.83 0.86 1.65; C4 -2.55 1.30 2.22; H5 -2.92 2.32 2.31; C6 -1.41 0.95 3.04; H7 -0.92 1.74 3.62; C8 -1.08 -0.42 3.30; H9 -0.43 -0.70 4.13; C10 -1.83 -1.44 2.60; H11 -1.65 -2.48 2.87; C12 -3.08 -1.10 1.97; H13 -3.87 -1.88 1.95; O14 -5.94 1.29 1.45; Ru(s) 1.10 -1.42 -0.28; Ru(s) 1.05 1.39 -0.29; Ru(s) -1.50 -1.48 0.16; Ru(s) -1.53 1.47 0.15; Ru(s) -3.76 0.02 -0.32; Ru(s) -6.46 -0.08 0.07; Ru(s) -6.42 2.72 0.11"}}, "doubts": ["Some of these results are doubtful; see the notes after them."], "notes_on_the_results": {"doubts": ["Ru(C6H6)* has a ring that lies on the slab, and holds its Ru by only one carbon, so it's well on the way to splitting.", "Ru(cyclo[CCHCHCHCHCH])* has a ring that lies on the slab, and holds its Ru by only one carbon, so it's well on the way to splitting."]}, "run_times": ["a search for a fragment's poses with the learned potential PET-MAD (69 atoms): 784 s on 16 vCPUs (Intel Xeon).", "a search for a step's saddles with the learned potential PET-MAD (70 atoms): 770 s on 16 vCPUs (AMD EPYC).", "rev-vdW-DF2 search for a saddle and its ends in our DFT code, with the learned potential PET-MAD choosing the steps, 2 runs (70 atoms): 676 to 1,036 s each on 16 vCPUs (AMD EPYC, Intel Xeon).", "rev-vdW-DF2 relaxation of a slab in our DFT code (56 atoms): 27 s on 16 vCPUs (AMD EPYC).", "rev-vdW-DF2 single point on a slab in our DFT code, with a search for lower electronic states, 3 runs (56 to 70 atoms): 19 to 496 s each on 16 vCPUs (AMD EPYC, Intel Xeon).", "r²SCAN+rVV10 single point on a slab in our DFT code, with a search for lower electronic states, 2 runs (56 to 70 atoms): 107 to 481 s each on 16 vCPUs (AMD EPYC, Intel Xeon).", "optB88-vdW single point on a slab in our DFT code, with a search for lower electronic states, 2 runs (56 to 70 atoms): 43 to 68 s each on 16 vCPUs (AMD EPYC, Intel Xeon).", "RPBE single point on a slab in our DFT code, with a search for lower electronic states, 2 runs (56 to 70 atoms): 29 to 64 s each on 16 vCPUs (AMD EPYC, Intel Xeon).", "searches for saddles and their ends with a learned potential, and not DFT (70 atoms): 20 s on one shared H100.", "rev-vdW-DF2 force constants of an adsorbate by finite differences in our DFT code, 3 runs (70 atoms): 537 to 1,379 s each on 16 vCPUs (AMD EPYC, Intel Xeon)."]}